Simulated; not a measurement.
{"property": "XPS core-level shifts at a defect", "host": "α-quartz SiO₂", "formula": "SiO2", "space_group": "P3_221", "defect": "Zr on a site of Si next to an interstitial H", "symbol": "Zr_Si–H_i(+1)", "charge": 1, "series": ["Core-level shifts of Zr in α-quartz SiO₂", "Core-level shifts of the host's atoms around a guest on a site of Si next to an interstitial H in α-quartz SiO₂"], "method": "Every value is calculated by DFT, and not measured, in the plane-wave PAW program VASP 6.6.1. The cell has 144 sites, on a lattice from r²SCAN in our DFT code, with one mean-value k-point, a cutoff of 410 eV and the PAW files H, O, Si_GW and Zr_sv. The start is the lowest state of this charge in an earlier search of many sites, shapes and spins, in r²SCAN and HSE06. Its relaxation is in the meta-GGA r²SCAN, as a closed shell. That state's bonds, charges and core levels are used to choose at most three atoms, within 5.5 Å of the defect. On that structure, r²SCAN, the screened hybrid HSE06 and the GGA PBEsol give each one's binding energy as the difference of two total energies (ΔSCF), without and with a whole core hole. Its electron leaves the cell, the valence electrons relax, and the atoms and the other core electrons are held. The hole has no spin, and there is no spin–orbit coupling. Such an energy holds a constant of the PAW file, so only its shift is given, from a reference in the same supercell. Our own code aligns each cell with the perfect one by its far atoms' core levels, and takes out the potential of a charged defect's images, as Kumagai and Oba's point charges (Phys. Rev. B 89, 195205) in the crystal's calculated static permittivity. Bader charges are from critic2, with the smooth valence density summed in the whole density's basins, so they can differ from all-electron ones. The warm-ups start from neutral atoms' density, which in a charged cell draws a harmless warning from VASP's mixer (BRMIX).", "definitions": "A positive shift is to a higher binding energy. It's that between two peaks of one sample, with one Fermi level, in the limit of few defects. A defect that moves the Fermi level also moves all the peaks together, which isn't counted. A charged defect's own potential is counted, with no screening by free carriers or by a nearby defect of the other sign. The initial-state part is from the Kohn–Sham core level in the ground state, and the screening part is the rest, which is negative where the electrons screen the hole better than at the reference. The final state is the one that an SCF with a closed shell reached, and there are no satellites, widths or intensities. Few atoms lie beside a dilute defect, so a shift doesn't show that its peak could be seen. A small v is a vacancy.", "lab_check": "This method missed its lab check, whose mark was a mean miss of 25%. On 36 shifts of a host's atom with one or two known bonds changed, r²SCAN's mean miss was 0.63 eV, or 56% of the measured shifts' mean size (59% in HSE06 and 52% in PBEsol). Of the 34 that were measured at 0.3 eV or more, it gave 33 the right sign and 1 almost no shift, but it gave the smaller shift of Si–H in silicon the wrong sign. All are lines of O, C, Si, Ge or As, so no metal's line was checked, and none was measured at a lone defect in a bulk crystal. They are of the same bond at a surface, at an interface or in a film, where its strain, screening and charge differ. Our shift was too large in 13 of the 14 where our defect was charged (mostly O–H), and too small in 15 of the 22 where it was neutral. On 6 shifts between two forms of a guest, mostly in heavily doped or implanted samples, r²SCAN's mean miss was 2.55 eV (89%), with every sign right. Most of that miss is from two shifts in SiO₂ between forms of opposite charge, which it made about 2.5 times too large.", "known_error": "In our tests in r²SCAN, a cell about twice as large moved 35 shifts at 16 charged defects by a mean 0.02 eV (1.5% of their mean size) and at most 0.08, and 12 shifts at 6 neutral ones by a mean 0.04 eV (6%) and at most 0.15, at a deep defect in silicon. A cutoff of 600 eV with harder PAW files for the light elements moved 20 shifts by a mean 0.01 eV (0.7%). Like atoms' core levels in the perfect cells differ by up to 0.04 eV, and mostly by under 0.01, so a shift of under 0.1 eV means little. Searching 61 defects again, with three times the random moves, found a lower state at 7 of their 183 stable charges (4%).", "notes": ["H has no core level.", "In our tests on a few gas molecules, the frozen core of this PAW file for Si made Si 2p shifts about 10% larger than all-electron ΔSCF's in PySCF with bonds to F or Cl, and about 20% with bonds to O."], "lines": [{"line": "Zr 3d", "atom": "Zr1", "which": "the defect's own Zr", "neighbours_in_r²SCAN": "4 O at 1.91 to 2.13 Å", "Bader_charge_in_r²SCAN_e": 2.63, "against": "the line of Zr_Si(0) in the same crystal", "shift_eV": {"r²SCAN": 1.59, "HSE06": 1.63, "PBEsol": 1.54}, "agreement_between_methods": "The three methods agree on the sign. They span 0.09 eV, or 6% of their mean size.", "parts_in_r²SCAN_eV": {"initial_state": 1.65, "screening": -0.06}, "alignment_and_images_included_in_r²SCAN_eV": 0.74, "reference_sites_in_r²SCAN": [{"neighbours": "4 O at 1.93 to 1.94 Å", "Bader_charge_e": 2.63}]}, {"line": "O 1s", "atom": "O3", "which": "an O that is bonded to H, and is on or near a site of its own, 1.0 Å from the nearest part of the defect", "neighbours_in_r²SCAN": "1 H at 0.99 Å, 1 Si at 1.70 Å and 1 Zr at 2.13 Å", "Bader_charge_in_r²SCAN_e": -1.47, "against": "the line of O in the perfect crystal", "shift_eV": {"r²SCAN": 2.85, "HSE06": 2.94, "PBEsol": 2.73}, "agreement_between_methods": "The three methods agree on the sign. They span 0.21 eV, or 7% of their mean size.", "parts_in_r²SCAN_eV": {"initial_state": 2.93, "screening": -0.08}, "alignment_and_images_included_in_r²SCAN_eV": 0.81, "reference_sites_in_r²SCAN": [{"neighbours": "2 Si at 1.61 to 1.62 Å", "Bader_charge_e": -1.62}]}, {"line": "Si 2p", "atom": "Si8", "which": "of the Si at and around the defect, the one with the largest initial-state shift, which is on or near a site of its own, 2.3 Å from the nearest part of the defect", "neighbours_in_r²SCAN": "4 O at 1.58 to 1.70 Å", "Bader_charge_in_r²SCAN_e": 3.22, "against": "the line of Si in the perfect crystal", "shift_eV": {"r²SCAN": 1.39, "HSE06": 1.43, "PBEsol": 1.35}, "agreement_between_methods": "The three methods agree on the sign. They span 0.08 eV, or 6% of their mean size.", "parts_in_r²SCAN_eV": {"initial_state": 1.42, "screening": -0.03}, "alignment_and_images_included_in_r²SCAN_eV": 0.79, "reference_sites_in_r²SCAN": [{"neighbours": "4 O at 1.61 to 1.62 Å", "Bader_charge_e": 3.23}]}], "structure_in_r²SCAN": {"shape": "One Zr lies on a 4-fold site of Si, with 4 O at 1.91 to 2.13 Å. One H lies between the sites, with 1 O at 0.99 Å. Those two atoms are 2.72 Å apart.", "largest_force_eV_per_Å": 0.02, "triplet_above_the_closed_shell_at_this_structure_and_k_point_eV": 5.81, "nearest_and_most_shifted_atoms": {"columns": "atom, x, y and z (Å from the defect's middle), Bader charge (e), and initial-state shift (eV; O 1s, Si 2p and Zr 3d) from its own site in the perfect crystal, or for one of the defect's own atoms from its reference", "rows": ["Zr1 -1.233 0.031 -0.569 +2.63 +1.65", "H2 1.233 -0.031 0.569 +0.71 –", "O3 0.386 -0.533 0.701 -1.47 +2.93", "O4 -2.268 1.392 0.276 -1.42 +0.77", "O5 -2.307 -1.412 -1.207 -1.41 +0.77", "O6 -0.098 0.687 -1.957 -1.41 +0.88", "O7 2.820 1.004 0.236 -1.61 +1.25", "Si8 0.636 -2.084 1.344 +3.22 +1.42", "O9 2.096 -1.935 1.938 -1.62 +1.10", "O10 2.957 -1.160 -1.121 -1.62 +0.82", "O11 1.870 1.815 2.489 -1.62 +0.81", "Si12 3.889 -0.008 -0.486 +3.23 +0.91", "Si13 2.877 2.252 1.306 +3.23 +0.84", "O14 0.537 -3.086 0.098 -1.61 +1.17", "Si15 -2.126 -2.462 -2.436 +3.22 +0.58", "Si16 -2.086 2.533 1.414 +3.22 +0.59", "O17 -0.516 -2.357 2.406 -1.61 +1.28", "O18 -2.971 -1.752 1.835 -1.62 +0.93", "Si19 -2.002 -2.216 3.050 +3.23 +0.92"]}, "references": {"Zr_Si(0)": "One Zr lies on a 4-fold site of Si, with 4 O at 1.93 to 1.94 Å."}, "primitive_cell_Å": ["4.9192 0.0000 0.0000", "-2.4596 4.2602 0.0000", "0.0000 0.0000 5.4160"], "supercell_matrix": [[-2, 1, 0], [-2, -3, 0], [2, 1, 2]], "nearest_image_Å": 13}, "run_times": ["r²SCAN relaxation in VASP, with core levels and a triplet's single point, 2 runs (144 to 145 atoms): 1,061 to 1,239 s each on 16 vCPUs (AMD EPYC, Intel Xeon).", "r²SCAN relaxation of the perfect cell in VASP, with core levels and Bader charges (144 atoms): 271 s on 16 vCPUs (Intel Xeon).", "r²SCAN single point in VASP, and its Bader charges in critic2, 3 runs (144 to 145 atoms): 190 to 198 s each on 16 vCPUs (AMD EPYC, Intel Xeon).", "r²SCAN single points without a core hole and with each, in VASP, from a semilocal warm-up, 4 runs (144 to 145 atoms): 248 to 873 s each on 16 vCPUs (AMD EPYC, Intel Xeon).", "HSE06 single point without a core hole, in VASP, from a semilocal warm-up, 3 runs (144 to 145 atoms): 608 to 883 s each on 16 vCPUs (AMD EPYC, Intel Xeon).", "HSE06 single point with a core hole, in VASP, from a semilocal warm-up, 6 runs (144 to 145 atoms): 743 to 1,073 s each on 16 vCPUs (AMD EPYC).", "PBEsol single points without a core hole and with each, in VASP, from a semilocal warm-up, 4 runs (144 to 145 atoms): 152 to 452 s each on 16 vCPUs (AMD EPYC).", "PBEsol single point without a core hole, in VASP, from a semilocal warm-up (144 atoms): 74 s on 16 vCPUs (Intel Xeon)."]}